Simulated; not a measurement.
{"formula": "GaAl3N4", "space_group": "Cm", "property": "point defect", "of": {"defect": "N on Ga's site"}, "method": {"name": "HSE06 supercell at one k-point, with the atoms held where r²SCAN left them after a search in PBEsol, and corrected for its size", "program": "VASP 6.6.1, with our DFT code for the band gap and the permittivities, and pydefect 0.10.1 for the correction", "known_error": "This sort of defect wasn't checked systematically, but donors' levels deeper than 0.1 eV were 0.3 eV from measured ones on average, and anion vacancies' 0.5 eV."}, "notes": ["Charges from +2 to −4 were calculated, in a supercell of 64 atoms whose images lie 9.7 Å apart. There, at one mean-value k-point, away from Γ, VASP relaxed 24 defect structures with PBEsol, and then, with r²SCAN, the best at each charge that the defect held. A relaxation stops, often at its first step in the second functional, once it is predicted to gain under 4 meV more in the first or 8 meV in the second, and that gain is counted. One that runs out of steps may have up to 50 meV left. The size correction (after Kumagai and Oba) uses a static permittivity of 8.1 to 9.4 by axis.", "Only the nearest neighbours are listed, so longer bonds may be left out.", "The remaining notes are on the crystal's structure and ground state.", "The gap in r²SCAN is typically 20 to 30% too narrow, by our tests."], "caution": "Some of these results are doubtful; see the notes after them.", "structure": {"cell": {"a": 11.437, "b": 3.125, "c": 5.41, "beta": 118.23}, "sites": [["Ga", "2a", 0, 0, 0], ["Al", "2a", 0.2479, 0, 0.5825], ["Al", "2a", 0.4992, 0, 0.4999], ["Al", "2a", 0.7503, 0, 0.0836], ["N", "2a", 0.1937, 0, 0.1936], ["N", "2a", 0.4357, 0, 0.7633], ["N", "2a", 0.6886, 0, 0.6899], ["N", "2a", 0.9389, 0, 0.2791]], "relaxed_in": "r²SCAN", "starting_structure": "an ordered model of a disordered alloy, made by putting other elements into a structure from the Materials Project or the Crystallography Open Database and relaxing it with the learned potential PET-OMat"}, "values": {"host_band_gap_eV": 4.89, "stable_charges": [2, 1, 0, -1, -2, -3], "transition_levels": [{"charges": "+2/+1", "above_valence_band_eV": 1.15, "below_conduction_band_eV": 3.74}, {"charges": "+1/0", "above_valence_band_eV": 2.17, "below_conduction_band_eV": 2.72}, {"charges": "0/-1", "above_valence_band_eV": 2.67, "below_conduction_band_eV": 2.22}, {"charges": "-1/-2", "above_valence_band_eV": 3.64, "below_conduction_band_eV": 1.25}, {"charges": "-2/-3", "above_valence_band_eV": 3.9, "below_conduction_band_eV": 0.99}]}, "ground_state": {"method": "r²SCAN", "program": "our DFT code", "energy_above_hull_meV_per_atom": 5, "magnetic_order": "none"}, "notes_on_the_results": {"notes": ["VASP then ran HSE06 on seven of the defect's structures and on the perfect cell, with the atoms held. Those are the states that were stable in r²SCAN or might become so, and the hybrid hasn't tested any other charge. The valence-band top is the perfect cell's highest level, moved by r²SCAN's step from its k-point to the true top, and the gap of 4.9 eV is HSE06's by our DFT code.", "As the Fermi level rises through the gap, the defect's charge goes from +2 to +1, then 0, then −1, then −2, then −3. (+2/+1) lies 1.15 eV above the valence-band top and 3.74 eV below the conduction-band bottom. (+1/0) lies 2.17 eV above the valence-band top and 2.72 eV below the conduction-band bottom. (0/−1) lies 2.67 eV above the valence-band top and 2.22 eV below the conduction-band bottom. (−1/−2) lies 3.64 eV above the valence-band top and 1.25 eV below the conduction-band bottom. (−2/−3) lies 3.90 eV above the valence-band top and 0.99 eV below the conduction-band bottom.", "Counting from the valence-band top, the study from r²SCAN's energies, in the same gap, has (+2/+1) at 1.05 eV; (+1/0) at 2.29 eV; (0/−1) at 2.58 eV; (−1/−2) at 3.59 eV; (−2/−3) at 4.00 eV.", "At a charge of +2, it has 4 N at 1.53 to 1.58 Å, where Ga had 4 N at 1.94 Å. At a charge of +1, with one unpaired electron and 78% of the atoms' spin on two N, it has 3 N at 1.47 to 1.50 Å, where Ga had 4 N at 1.94 Å, and lies 0.4 Å off the site. At a charge of 0, it has 3 N at 1.54 to 1.58 Å, where Ga had 4 N at 1.94 Å. At a charge of −1, with one unpaired electron and 75% of the atoms' spin on one N, it has 2 N at 1.48 Å, where Ga had 4 N at 1.94 Å, and lies 0.6 Å off the site. At a charge of −2, it has 1 N at 1.29 Å, where Ga had 4 N at 1.94 Å, and lies 1.7 Å off the site.", "At a charge of −2, HSE06 leaves a force of 1.8 eV/Å, net of any in the perfect cell, on an atom, so that state might gain up to some tenths of an eV by relaxing.", "HSE06 often makes so wide a gap too narrow, by a few tenths of an eV or, in the widest, by over 2 eV, so levels may lie further from one edge or both than is given, and one just inside the true gap may be missed.", "Another form of this crystal is 3 meV per atom lower, so this one may be unstable to a distortion that this supercell can't hold."]}, "run_times": {"this_property": ["Our DFT code, r²SCAN single point (8 atoms, 120 k-points): 4 s on 4 vCPUs (Intel Xeon 6975P-C).", "Our DFT code, HSE06 single point (8 atoms, 72 k-points): 10 s on 16 vCPUs (AMD EPYC).", "Our DFT code, r²SCAN single point with band energies (8 atoms, 243 k-points, bands at 4 k-points): 7 s on 4 vCPUs (AMD EPYC 9R45).", "Our DFT code, r²SCAN DFPT Γ-point phonons, permittivity and Born charges with their ground state (8 atoms, 120 k-points, further k-points of its own for the field's response): 43 s on 4 vCPUs (Intel Xeon Platinum 8488C).", "pydefect, finite-size charge corrections, 31 runs: 2 to 4 s each on 4 vCPUs, summing to 67 s.", "Its runs, timed or not, include those on the perfect crystal, and the semilocal search for the defect's structures."]}}